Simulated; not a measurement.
{"formula": "NiMoO4", "space_group": "P2/c", "property": "core-level binding energy in X-ray photoemission", "of": {"line": "Mo 3d5/2"}, "method": {"name": "HSE06 without the valence electrons' spin–orbit coupling, with a core electron taken out of one atom in a supercell of 96 atoms, and the valence electrons relaxed (ΔSCF)", "program": "dft", "known_error": "In our tests without moments, this calculation in HSE06 put 15 measured lines of elements past Ti too low by 0.4 to 2.8 eV, so only differences between one element's crystals should be set against measurements."}, "notes": ["The spins were started in the crystal's antiferromagnetic order, but without its U.", "Counted from the valence band's top, an energy tells as much of that top as of the atom's charge, and a spectrum that is counted from the Fermi level would lie higher.", "The energies are the calculation's own, with no measured line to set their scale. In the supercell, the DFT code's search for a lower state of the electrons was off. Satellites, vibrations and surfaces are left out.", "The remaining notes are on the crystal's structure and ground state.", "In our tests on oxides of divalent Mn or Ni, the gap in r²SCAN with a U was mostly too narrow, by up to 1.8 eV.", "r²SCAN+U can choose the wrong magnetic order, or give one to a crystal that really has none."], "values": {"binding_energy_from_the_valence_band_top_eV": 228.83, "counted_from": "the valence band's top"}, "structure": {"cell": {"a": 4.603, "b": 5.687, "c": 4.871, "beta": 90.77}, "sites": [["Ni", "2e", 0, 0.1611, 0.25], ["Mo", "2f", 0.5, 0.6862, 0.25], ["O", "4g", 0.2425, 0.122, 0.9056], ["O", "4g", 0.2798, 0.3922, 0.4341]], "relaxed_in": "r²SCAN+U (U = 2.4 eV on Ni and 2.7 eV on Mo)", "starting_structure": "a calculated one from the Materials Project"}, "ground_state": {"method": "r²SCAN+U", "program": "dft", "energy_above_hull_meV_per_atom": 0, "magnetic_order": "antiferromagnetic"}, "notes_on_the_results": {"notes": ["The same calculation in plain r²SCAN gives 230.65 eV. Part of that difference is the core's own, and alike in all of the element's crystals.", "The hole leaves the supercell charged. The DFT code adds 0.33 eV for its periodic images, with the electrons' permittivity of 5.8 to 6.9 that it gives in PBEsol+U."]}, "run_times": {"this_property": ["HSE06 single point (24 atoms, 16 k-points, spin-polarised): 37 s on 16 vCPUs (AMD EPYC).", "PBEsol+U DFPT permittivity and Born charges with their ground state (24 atoms, 72 k-points, further k-points of its own for the field's response, spin-polarised): 83 s on 16 vCPUs (AMD EPYC).", "pydefect, image-charge correction: 2 s on 4 vCPUs (AMD EPYC).", "HSE06 ΔSCF core-level binding energy from a ground state and a core-hole run (96 atoms, 4 k-points, spin-polarised): 36 min on 32 vCPUs (AMD EPYC).", "r²SCAN+U single point (24 atoms, 16 k-points, spin-polarised): 15 s on 4 vCPUs (AMD EPYC).", "r²SCAN single point (24 atoms, 16 k-points, spin-polarised): 15 s on 4 vCPUs (AMD EPYC).", "r²SCAN ΔSCF core-level binding energy from a ground state and a core-hole run (96 atoms, 4 k-points, spin-polarised): 3.9 min on 16 vCPUs (AMD EPYC).", "Together these used 21 vCPU-hours."]}}